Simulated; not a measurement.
{"formula": "Ca3Ni7B2", "space_group": "R-3m", "property": "Seebeck coefficient against doping and temperature", "of": {"carriers": "holes"}, "method": {"name": "Boltzmann equation at a constant relaxation time, on r²SCAN's bands with spin–orbit coupling", "program": "The DFT code and BoltzTraP2 26.3.1", "known_error": "In our tests on six undoped semimetals at 300 K, it had the wrong sign in four, and missed the measured coefficients by 9 to 177 μV/K. In later tests with the DFT code on ScAs and WSi₂, whose bands overlap by over 1 eV, it had the right signs, and missed their small coefficients by up to 7 μV/K. Our only test on a doped crystal whose bands overlap by over 0.1 eV in r²SCAN was Cu₃SbSe₄, which is really a semiconductor, and there it missed measured coefficients by up to 340 μV/K."}, "notes": ["BoltzTraP2 interpolated the bands from 733 k-points that symmetry leaves distinct, and misses further points near the edges by about 8 meV.", "Each mass is that of one parabolic band with as many holes and the same conductivity or Seebeck coefficient. Those are of the holes alone, and count the undoped crystal's own among them.", "The values without an axis are for grains of all orientations side by side.", "While one sign of carrier conducts, the coefficient depends on how the relaxation time changes with energy, and not on its length. The second set of values has scattering in proportion to the density of states, which in doped crystals missed measurements by more, nearly always falling short, and sometimes had the wrong sign. Among undoped semimetals it had the measured sign in CoSi, NbP, NbAs, TaAs and ScAs, but on r²SCAN's bands not in Fe₂VAl.", "Doping only moves the Fermi level in the static crystal's bands, which is crude at 10²¹ per cm³. Phonon drag and polarons are left out, and whether the crystal can be so doped or so heated isn't calculated."], "caution": "Some of these results are doubtful; see the notes after them.", "values": {"net_doping_per_cm3": [1e+18, 1e+19, 1e+20, 1e+21], "seebeck_coefficient_microvolt_per_K": {"300 K": [-20, -19, -18, 2], "600 K": [-24, -24, -23, -5], "900 K": [-20, -20, -19, -7]}, "seebeck_coefficient_with_scattering_by_density_of_states_microvolt_per_K": {"300 K": [0, 0, 1, -1], "600 K": [-9, -9, -9, -10], "900 K": [-14, -14, -14, -19]}, "seebeck_coefficient_by_axis_microvolt_per_K": {"a": {"300 K": [-17, -17, -15, 8], "600 K": [-18, -18, -16, 5], "900 K": [-13, -13, -11, 4]}, "c": {"300 K": [-21, -21, -20, -3], "600 K": [-29, -29, -28, -13], "900 K": [-26, -26, -25, -17]}}, "conductivity_over_relaxation_time_1e18_per_ohm_m_s": {"300 K": [99, 99, 97, 92], "600 K": [110, 110, 110, 100], "900 K": [120, 120, 120, 110]}, "conductivity_over_relaxation_time_by_axis_1e18_per_ohm_m_s": {"a": {"300 K": [65, 65, 65, 63], "600 K": [72, 72, 72, 70], "900 K": [80, 80, 80, 79]}, "c": {"300 K": [170, 160, 160, 150], "600 K": [180, 180, 180, 160], "900 K": [190, 190, 190, 180]}}, "undoped_seebeck_coefficient_microvolt_per_K": {"300 K": -20, "600 K": -24, "900 K": -20}, "undoped_seebeck_coefficient_with_scattering_by_density_of_states_microvolt_per_K": {"300 K": 0, "600 K": -9, "900 K": -14}, "undoped_seebeck_coefficient_by_axis_microvolt_per_K": {"a": {"300 K": -17, "600 K": -18, "900 K": -13}, "c": {"300 K": -21, "600 K": -29, "900 K": -26}}, "undoped_conductivity_over_relaxation_time_1e18_per_ohm_m_s": {"300 K": 99, "600 K": 110, "900 K": 120}, "undoped_conductivity_over_relaxation_time_by_axis_1e18_per_ohm_m_s": {"a": {"300 K": 65, "600 K": 72, "900 K": 80}, "c": {"300 K": 170, "600 K": 180, "900 K": 190}}, "undoped_carriers_of_each_sign_per_cm3": {"300 K": 6.4e+20, "600 K": 8.4e+20, "900 K": 1.2e+21}, "fermi_level_below_the_valence_band_top_eV": {"300 K": [0.22, 0.22, 0.23, 0.29], "600 K": [0.23, 0.23, 0.23, 0.29], "900 K": [0.23, 0.23, 0.23, 0.28]}, "conductivity_mass_in_electron_masses": {"300 K": [0.43, 0.43, 0.44, 0.52], "600 K": [0.52, 0.52, 0.53, 0.61], "900 K": [0.68, 0.68, 0.69, 0.77]}, "seebeck_mass_in_electron_masses": {"300 K": [1.5, 1.5, 1.5, 1.5], "600 K": [1.5, 1.5, 1.5, 1.6], "900 K": [1.7, 1.7, 1.7, 1.7]}, "highest_power_factor_over_relaxation_time_1e10_W_per_m_K2_s": {"300 K": 0.039}, "doping_at_that_power_factor_per_cm3": {"300 K": 1e+21}, "seebeck_coefficient_at_that_power_factor_microvolt_per_K": {"300 K": 2}, "overlap_of_these_bands_eV": 0.43}, "structure": {"cell": {"a": 5.101, "c": 21.094}, "sites": [["Ca", "3a", 0, 0, 0], ["Ca", "6c", 0, 0, 0.1451], ["Ni", "3b", 0, 0, 0.5], ["Ni", "18h", 0.1624, 0.8376, 0.3979], ["B", "6c", 0, 0, 0.3304]], "relaxed_in": "r²SCAN", "starting_structure": "a measured one from the Crystallography Open Database"}, "ground_state": {"method": "r²SCAN", "program": "dft", "energy_above_hull_meV_per_atom": 0, "magnetic_order": "none"}, "notes_on_the_results": {"notes": ["The undoped crystal's own electrons and holes change the coefficient by 10 μV/K or more up to 10²¹ per cm³ at 300 K, up to 10²¹ at 600 K and up to 10²¹ at 900 K, and the second set's often at heavier doping and lower temperature too. Those values, of which some even have their sign reversed, hang on the overlap, and on giving electrons and holes the same relaxation time. r²SCAN can close a real gap. HSE06 gives these bands no gap.", "The bands have an overlap of 0.43 eV, against an overlap of 0.47 eV without spin–orbit coupling. A narrow gap or an overlap can change much with the method, and these results with it.", "Within 0.3 eV of their top, the valence bands have maxima at a point near k = (0, 0, 0.75) (2 valleys), at the zone-boundary point k = (0.5, 0, 0.5) (3 valleys, 0.15 eV lower) and at a point near k = (0.44, 0.12, 0.5) (6 valleys, 0.15 eV lower). Here k is in the reciprocal axes of the conventional cell. Valleys with a barrier of under 15 meV between them count as one.", "If the real crystal has a gap, even HSE06 may leave it too narrow or closed, since the structure was relaxed without one, which can move the bonds that set it.", "The undoped values hang on the overlap, and the coefficient above all on the assumption that electrons and holes have the same relaxation time.", "The highest power factor is sought among the dopings of 10¹⁷ to 10²¹ per cm³ that give the coefficient the carriers' own sign, and leave the Fermi level within 0.5 eV of the overlap. At 300 K it is still rising at one of those limits. At 600 and 900 K there is no such doping. At 300 K its coefficient is under 100 μV/K in size, so the carriers' own conduction of heat would leave a poor thermoelectric."]}, "run_times": {"this_property": ["r²SCAN+SOC single point with band energies, 6 runs (12 atoms, 320 k-points): from 17 s (bands at 35 k-points) to 56 s (bands at 206 k-points) on 16 vCPUs (AMD EPYC), summing to 4.0 min.", "BoltzTraP2, band interpolation and Boltzmann transport (12 atoms, 24 bands, 733 irreducible k-points): 28 s on 4 vCPUs (AMD EPYC).", "BoltzTraP2, band interpolation and search for valleys (12 atoms, 24 bands, 733 irreducible k-points): 18 s on 4 vCPUs (AMD EPYC).", "Together these used 68 vCPU-minutes."]}}